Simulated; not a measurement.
{"formula": "Y2V2O7", "space_group": "Fd-3m", "property": "vacancy", "of": {"defect": "O vacancy", "site": ["O", "48f", 0.4201, 0.125, 0.125], "charge": 0}, "method": {"name": "r²SCAN+U (U = 1 eV on V) supercell, relaxed in a fixed cell", "program": "dft"}, "notes": ["It is in a ferromagnetic supercell of 88 atoms that repeats every 10.0 Å.", "With a U, the energy of elemental O has a shift that is fitted to measured formation enthalpies.", "In the compound the chemical potential of O is at most its element's, and wherever it is lower, the vacancy costs less by as much.", "Only the neutral defect was calculated, though in a crystal with a gap a charged one may cost less.", "An element's sites are numbered in the order in which the structure lists them.", "The remaining notes are on the crystal's structure and ground state.", "r²SCAN+U can choose the wrong magnetic order, or give one to a crystal that really has none.", "A U can give moments to a compound with one d electron that really has none, as it does the metal SrVO₃, and VO₂, whose ions really pair."], "caution": "The crystal's structure or ground state is in some doubt; see the notes after the results.", "values": {"formation_energy_with_its_atom_put_in_its_element_eV": 3.2, "element_as": "O₂'s fitted energy", "change_of_net_moment_muB": 2.0}, "structure": {"origin_choice": 2, "cell": {"a": 10.002}, "sites": [["Y", "16c", 0, 0, 0], ["V", "16d", 0.5, 0.5, 0.5], ["O", "8a", 0.125, 0.125, 0.125], ["O", "48f", 0.4201, 0.125, 0.125]], "relaxed_in": "r²SCAN+U (U = 1 eV on V)", "starting_structure": "a calculated one from the Materials Project"}, "ground_state": {"method": "r²SCAN+U", "program": "dft", "energy_above_hull_meV_per_atom": 40, "magnetic_order": "ferromagnetic"}, "notes_on_the_results": {"notes": ["Of the sites that DFT relaxed, the cheapest is O2.", "Relaxing moves the nearest atoms: 2 V by 0.27 Å outwards on average.", "The crystal's gap in r²SCAN+U is 0.48 eV, and the vacancy leaves 1.0 electrons in it, about 0.2 eV above the valence band, and 2.0 electrons in the conduction band or near it. Further filled levels lie up to about 0.1 eV above the valence band. Electrons or holes crowd the band of so small a cell, and an estimate of that, 0.50 eV, has been taken off the energy. Even so, the vacancy's energy can lie 0.5 eV from a lone one's.", "Taken as a simple anion's, the vacancy frees two electrons. A U can hold them on single atoms, so relaxations were started with them on chosen atoms, and with none chosen. In the lowest, they go partly to 4 V at 4.3 Å and 2 V at 5.4 Å from the empty site. The moment within those atoms' spheres is 1.0 to 1.1 μB, against 0.8 in the crystal. Of the three starts, two ended in that state. The start on 1 V at 1.9 Å and 1 V at 3.7 Å ended with them on 1 V at 3.7 Å and 1 V at 5.4 Å, 0.15 eV higher. Other placements may be lower.", "The vacancy is set against the supercell relaxed without it, which lies 0.04 eV under the undistorted crystal. A learned potential (PET-OMat) gave DFT its first guess, and found no other low minimum by pushing the atoms around this vacancy. A further site was relaxed only with that potential, which puts O1 higher, though it can misrank them.", "The remaining notes are on the crystal's structure and ground state.", "Learned potentials relaxed some other structures of this formula and put them higher, and DFT didn't calculate them, so one may still be lower."]}, "run_times": {"this_property": ["The learned potential PET-OMat, relaxations of a supercell with a vacancy (87 atoms, 2 defect positions): 45 s on 16 vCPUs (AMD EPYC).", "r²SCAN+U relaxation in a fixed cell, 4 runs (3×3×3 k-mesh, spin-polarised): from 4.1 min (87 atoms, 8 steps) to 18 min (87 atoms, 17 steps) on 16 vCPUs (AMD EPYC), summing to 33 min.", "r²SCAN+U single point, 2 runs (22 atoms, spin-polarised): 20 s (108 k-points) and 27 s (6×6×6 k-mesh) on 4 vCPUs (AMD EPYC).", "r²SCAN+U single point, 3 runs (54 k-points, spin-polarised): from 3.2 min (87 atoms) to 5.1 min (88 atoms) on 16 vCPUs (AMD EPYC), summing to 12 min.", "Together these used 12 vCPU-hours.", "Its runs, timed or not, include those on the perfect crystal, but not any shared ones behind its element's energy."]}}